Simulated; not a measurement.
{"film": "RuAl", "face": "RuAl(110)", "precursor": "RuF5", "co_reactants": ["AlH3(N(CH3)3)"], "about": "A calculated cycle of thermal atomic layer deposition (ALD), in growth on one face of the film itself, so it says nothing of nucleation on another material. Its values are calculated, and use a measurement only where they say so. The precursor and the process may never have been tried, and volatility wasn't calculated. * marks an adsorbed species, (g) a gas and (s) a solid. Formulas show which atoms are joined, and no multiple bonds.", "caveat": "In rev-vdW-DF2's tests of this slab with Cl, CO and an adatom, a finer k-mesh than the energies' moved an energy of adsorption by up to 0.007 eV (0.4%), a wider cell (where the site was the same) by 0.01 eV (0.6%), and more held layers by 0.05 eV (2.7%), where the percentages are of those energies' mean size. The clean slab has no moment in rev-vdW-DF2, but r²SCAN+rVV10 has a magnetic state that is 1 meV an atom lower, which isn't used.", "series": ["Thermal ALD on RuAl(110) with AlH3(N(CH3)3), in which the metal's precursor changes", "Thermal ALD on RuAl(110) from RuF5, in which the co-reactant changes", "Thermal ALD from RuF5 and AlH3(N(CH3)3), in which the film or its face changes"], "conditions": "RuF5 at 10 Pa for 2 s, then AlH3(N(CH3)3) at 100 Pa for 10 s, each followed by 5 s in vacuum. Single RuF5 units are in equilibrium with larger molecules, which are taken to land as such units with no barrier. ", "method": {"slab": "The slab was cut from the crystal at rev-vdW-DF2's lattice (a = 2.993 Å), and is 6.3 Å thick, with its lowest 50% of atoms held and Al and Ru outermost. In rev-vdW-DF2 its surface energy is 42% above that of the lowest face that was tried, (100), at chemical potentials midway between those of the film's equilibria with its two neighbouring solids.", "dft": "Plane-wave PAW DFT in our DFT code. Each adsorbed fragment and each step was calculated alone on a slab about 11 to 14 Å wide. Learned potentials proposed poses and paths, and rev-vdW-DF2 gave the structures and the adsorbates' harmonic vibrations. r²SCAN+rVV10, optB88-vdW and RPBE are single points on those. optB88-vdW is close kin to rev-vdW-DF2, so their agreement shows little. RPBE has no dispersion, and can leave a molecule unbound on those structures, which acts as a false barrier to its landing, so its kinetics means little for bulky precursors. r²SCAN+rVV10 would make this slab a magnet, so for states with a moment it ran without spin, and rev-vdW-DF2's change with spin was added. ", "network": "The steps were listed by rule: the loss of each ligand, the scissions of small fragments, chosen transfers of H and of ligands, and the ways to volatile products. A step outside that list may be faster. A metal complex or silane that any of our cycles doses is taken only in the pose in which it lands, even where a step makes it on the face. Some have a form that is lower by 0.2 to about 2 eV, so such a step can be far too slow. A larger ligand breaks down only by the one or two routes that a rough search with the learned potential PET-MAD found easiest, and takes H in one order. That choice matters: for one Ru precursor, adding other cycles' carbon fragments cut the growth 7 to 600 times, and the precursor's own deposition thousands of times. The co-reactant by itself runs on all this cycle's steps, which depend on the precursor's ligands, so its own deposit, and whether growth counts as self-limited, can differ greatly between cycles on one face.", "rates": "Harmonic transition-state theory, on the adsorbates' own modes less a saddle's lowest, with those under 50 cm⁻¹ raised to that, and ideal gases with their full entropy. There's no tunnelling, and equivalent paths count once. Diffusion and a molecule's landing in its adsorbed state are assumed to have no barrier. An atom joins or leaves a solid, with no barrier, as a bare adatom. On a flat face a lone one usually lies well above the solid, so the last ligand may leave more easily at a real step or island. A metal atom can also do so with one of the face's O, as at a kink, and in a further run with one halogen. Either can give etching, which may or may not be real. Where DFT's layers of a compound film's own elements, or of Al or Zn, gather into islands, atoms also pass straight between those and the solids, which can speed etching as well as growth, though a step's values are a lone adatom's. Other atoms first have to leave theirs.", "simulation": "Our own mean-field rate equations, with 15 sites a nm² and nothing fitted to measurements, ran from the clean face for up to 100 cycles. Residues can go on building up for thousands, so even a growth that isn't marked as still changing may later fall, or stop. By-products never return, one with a metal, Si or B but no C or H leaves no faster than its vapour pressure in that functional allows (where it isn't also a reactant, and the calculated solids and 100 Pa of O2 can make it up; RPBE's is often many powers of ten above the others', and can give false etching), and the face keeps its structure. In a cycle, residues stay on top and block the face, and a solid that their chemical potentials favour is only noted. The precursor was also run by itself, on the steps that all its cycles on this face share, and once more with its metal's carbides, nitrides, oxides and phosphides free to grow and one atomic layer of the film within reach. Any carbon of its own can also become graphite, with no barrier, in a third such run, and in no other. In those three its own O, and its N except on a nitride, are crowded as its other fragments are. No other solid has a surface of its own, so the model can miss the growth of an oxide that ends a real window. The cycles ended sooner only where they repeated exactly, or were very slow to integrate. Any others are marked as still changing if their deposit varied by over 5% plus 0.005 atoms a nm² in the last 30, unless they swing. A swing's mean can depend on the time steps. The metal and each calculated compound of the film's two elements can grow, with no barrier to nucleation or to mixing, though a bare metal atom reaches a compound only through its pure solid, and one atomic layer of the earlier film can react in each cycle, or in the whole of a reactant's run by itself. Many windows rest on that depth. Bare foreign adatoms that are under 1e-20 a site name no solid, unless the face also holds islands of them, or bare carbon chains. A gas whose solids weren't calculated is assumed to have another halide's vapour pressure: RuF3 takes RhF3's and RuF4 takes RhF4's. In rev-vdW-DF2 at 300 °C, 37 pairs of one metal's like chlorides, bromides and iodides, of which at least one was under 100 Pa, differed by a mean 0.8 powers of ten (6% of the free energy of vaporisation), and Mo's and Rh's fluorides by up to 4.", "crowding": "A fragment's binding weakens as in DFT's layers of it, or of one with the same two or more atoms other than H, and steeply beyond the densest, which a small cell can make too sharp for a large ligand. Any other, and NH3, is raised by the layer's spreading pressure times its van der Waals footprint, and if it's volatile by at most its binding. Any attraction in DFT's layers is left out, unless single atoms gather into islands. A gas with a calculated vapour pressure counts as volatile above 1e-4 Pa, a sharp switch that can itself start or stop the growth. Only this cycle's own layers lend their curves, so another cycle on this face may crowd the same fragment differently. A molecule that may lie on top of the layer takes almost no room, so one that evaporates slowly can pile up past a layer. A metal complex's saddle is raised as its reactants are, and any other by the mean of its two sides. There are no hydrogen bonds between unlike species, so NH3 and H2O are hindered too much. In 5678 of our rev-vdW-DF2 calculations of a fragment or a saddle in a layer of another, made after this rule was chosen, the mean rise was 0.52 eV, and 0.80 eV by this rule, whose mean error was 0.50 eV (77% of the rises' mean size). 40% of those layers were of O, CO, Cl or F, and 75% on pure metals. A full layer can jam, since a step's products need their whole size in it, which can give a false lack of growth. Growth can be very sensitive to those sizes: making one residue 7% smaller cut one cycle's a hundredfold, and giving fragments that differ only in H their own sizes, in place of one, moved some onsets by over 200 K, in several functionals alike. The model also assumes that H crowds only H, that bare metal atoms crowd only each other, that a co-reactant's own O, N, halogen, Si, B, Al or Zn species crowd only each other (but for O beside a halide or oxide precursor), and that all the rest crowd each other. In DFT's layers those groups do crowd each other. The assumption stands in for a real layer's defects and for reactions on top of it, so the groups' amounts can add up to more than a real face holds. One further run has a single group. Where a layer was calculated in two cells, and its lone fragment binds more strongly in the wider one than in the narrower, that gain is left out, as is any smaller repulsion. Once off its Al, the alane's amine is crowded with the precursor's residues, on its own layer's curve, but is raised by at most its binding."}, "checks_against_measurements": ["This model missed our pass mark against published processes (70% of each outcome right, and temperatures within 50 K, better than guessing their median and 75% in order). So did an earlier version, whose cases guided its changes. It ran at its own doses, on flat faces, and is fitted to no case, but wasn't built blind to any. Growth counted, self-limited or not, at any temperature that the paper tried, unless one foreign solid stayed favoured. The figures are rev-vdW-DF2's. Its new cases are too few for a pass. Of 6 processes that grew the metal, it grew it in 3, but all of those are just old cases with one more dose. In 6 that grew an oxide or a nitride, it grew no metal, but nothing else either. For 7 precursors, its temperatures of decomposition were a mean 219 K from the published ones (42% of the absolute temperature; +162 K with its sign), or 120 K (23%; +40 K) if their carbon can become graphite, against 85 K for guessing their median. Many of the published ones are only upper bounds, and one is disputed. On the old cases, which are no test of the changes, it grew the metal in 19 of the 24 that did (RPBE in 4, and rev-vdW-DF2 in 2 if every adsorbate crowds every other), and wrongly in 3 of the 11 that didn't. It was off by 78 K (16%; +58 K) in 18 lowest reported temperatures of growth, against 47 K for guessing, and by 267 K (50%; +255 K) in 8 of decomposition, or 126 K (24%; +37 K) with graphite, against 86 K. Temperatures outside 50 to 650 °C count as those ends, and without graphite 9 of the 15 precursors didn't decompose below 650 °C. Most of the processes that grew the metal burn the ligands of Ru, Rh or Ir, and none confirms the model's growth from a chloride, or of a silicide or an aluminide.", "The model also missed our pass mark on published processes for Co, Cu, Ni, Pt, W and four nitrides, with no silicide or aluminide among them. They were listed beforehand, but the model was then changed after runs on closely related cycles, and a few weren't calculated. In rev-vdW-DF2 it grew the metal in 13 of 15 that did (7 if every adsorbate crowds every other, and 4 in RPBE), though two of those were only a Cu precursor's own decomposition. The count stayed at 13 until more of nitrogen's steps were added, which made it 14, but that came after these results had been seen, so the gain is no test. It grew the metal in just 2 of 12 more that had been set aside as poorer tests. It grew a conducting nitride in 2 of 10 that did, and only from 450 °C. Of 28 that gave an oxide, another nitride or nothing, it wrongly grew the conductor in 11 (4 with that crowding), and nothing in 14. With O₂ or O₃ as the only co-reactant, all 12 processes of Co, Cu, Ni and W really gave oxides, but it gave the metal in 7. It was off by a mean 122 K (23% of the absolute temperature; +89 K with its sign) in 11 lowest reported temperatures of growth, most of all on the nitrides, against 79 K for guessing their median. In 11 temperatures of decomposition, many only bounds and none on Cu or Ni, it was off by 264 K (51%; +264 K), or 135 K (26%; +84 K) with graphite, against 66 K. Those figures count as 650 °C the 2 that didn't grow below that, and the 7 that didn't decompose (1 with graphite).", "Against the tabulated enthalpies of 26 whole reactions of 12 precursors (halides, carbonyls and RuO₄), for each molecule of precursor, the mean absolute error was 1.57 eV (47% of the mean size) in rev-vdW-DF2, 1.59 (47%) in r²SCAN+rVV10, 1.94 (57%) in optB88-vdW and 1.76 (52%) in RPBE. Every one was too far uphill in every method, so the methods' spread doesn't show this error. VASP repeated three of them in all but RPBE, and was a further 0.05 to 0.36 eV uphill (2% to 13% of the error). In rev-vdW-DF2, 93 differences between them of over 0.3 eV (5.1 on average) were 15% off, and 95% had the right sign. So rev-vdW-DF2 missed our pass mark (0.5 eV and 15%). For 3 that burn two precursors' ligands, the mean absolute error was 5.53 eV (8.9% of the mean size) in rev-vdW-DF2, 4.46 (7.1%) in r²SCAN+rVV10, 5.67 (9.1%) in optB88-vdW and 4.88 (7.8%) in RPBE. So rev-vdW-DF2 missed our pass mark (the same).", "Against 15 barriers of small molecules on Ru, Rh, Ir and NiAl, derived from measurements (three are those of functionals that match molecular beams, one of them RPBE), the mean absolute error was 0.41 eV (46% of the mean size) in rev-vdW-DF2, 0.50 (55%) in r²SCAN+rVV10, 0.35 (39%) in optB88-vdW and 0.16 (18%) in RPBE. On average rev-vdW-DF2 put the 7 from the gas 0.56 eV (77%) too low, the 5 splittings on the surface 0.29 eV (31%) too low and the 3 recombinations 0.28 eV (22%) too high. In rev-vdW-DF2, 29 differences between them of over 0.2 eV (0.87 on average) were 58% off, and 86% had the right sign. So rev-vdW-DF2 missed our pass mark (0.2 eV and 25%, with differences under 50% off and 85% right in sign). RPBE met it. Trends between faces are barely tested. No measured case had a halogen, a precursor or a large ligand, or was on Mo or a silicide.", "Against 9 binding energies of H, O and small molecules on Ru, Rh and Ir, derived from measurements, the mean absolute error was 0.33 eV (29% of the mean size) in rev-vdW-DF2, 0.49 (43%) in r²SCAN+rVV10, 0.33 (29%) in optB88-vdW and 0.29 (25%) in RPBE. In rev-vdW-DF2, all of them were too strong. RPBE's error is mostly that of NH₃ and two alkanes, which it binds too weakly or not at all. In rev-vdW-DF2, 7 differences between them of over 0.2 eV (0.61 on average) were 25% off, and 100% had the right sign. So rev-vdW-DF2 missed our pass mark (0.2 eV and 25%, with differences under 50% off and 85% right in sign). Trends between faces are barely tested. No measured case had a halogen, a precursor or a large ligand, or was on Mo or a compound."], "this_network": {"fragments": 70, "steps": {"with a saddle": 105, "with an estimated top": 3, "dropped, since a fragment of theirs falls apart by itself": 2}, "layers": 16}, "how_steps_are_given": "All are for the bare face, and count from reactants that lie apart, so crowding changes them. A rate is the constant times each reactant's coverage, and a landing's is for one site at its dose's pressure. The lists of fastest steps rank only scissions, chosen transfers and desorption, and not additions or most other reverse steps, which may be faster.", "cycle": {"simulation": "rev-vdW-DF2's at 325 °C", "outcome": "the cycles deposit an excess of the co-reactant's metal, off the film's composition, with solid C favoured; a dose converts or removes nearly all of the main solid within reach, so the amounts may depend on that assumed depth; the co-reactant by itself, from the clean face, goes on depositing its own metal", "its mean cycle's balance for each Ru atom, to two figures, without traces but with side reactions, which an endless supply of gas can make huge": "1.8 RuAl(s) + 2e+06 AlH3(N(CH3)3)(g) + 0.85 [RuF5]2(g) + 3.8 RuF5(g) → 0.066 Ru4Al13(s) + 2.6 RuAl6(s) + 2e+06 Al(s) + 4.5 RuF4(g) + 1.3 AlHF2(g) + 6.9 AlF(g) + 2e+06 N(CH3)3(g) + 9.2 C2H4(g) + 11 HCN(g) + 3.1e+06 H2(g) + 3.4 CH4(g)", "doubt": "For its gases to leave at 325 °C, the model's crowding has to weaken their binding: RuF4's by at least 2.8 eV. On a real face they may stay, or react in another way.", "route": "One closed route along that cycle's net flows, for one unit of RuAl6. Others run beside it, so its net reaction needn't be the balance. This route uses up RuAl6 in the dose of RuF5, unlike the simulated dose as a whole, which gains it.", "net": {"reaction": "11 AlH3(N(CH3)3)(g) + RuF5(g) → RuAl6(s) + 5 AlF(g) + 11 N(CH3)3(g) + 33/2 H2(g)", "electronic energy, and free energy at 200, 300 and 400 °C with each gas at 1 bar, in eV": {"rev-vdW-DF2": [-6.13, -19.18, -21.7, -24.25], "r²SCAN+rVV10": [-3.79, -16.84, -19.36, -21.91], "optB88-vdW": [-4.64, -17.68, -20.21, -22.75], "RPBE": [-8.36, -21.4, -23.93, -26.47]}, "by_other_methods": {"about": "Enthalpy at 298 K, partly from measurement. The gases and the solid's free atoms are in each method, in Gaussians, with rev-vdW-DF2's vibrations. It has no spin–orbit coupling, whose lowering of a heavy atom would put deposition further downhill. No rate or simulation uses it. Against the tabulated enthalpies of 12 reductions of gaseous halides and oxides by H₂, the mean absolute error was 0.46 eV (20% of the mean size) in ωB97M-V, 0.55 (23%) in ωB97M(2) and 0.35 (15%) in CCSD(T). So ωB97M-V missed our pass mark (0.5 eV and 15%). On the 26 reactions by which the slabs' methods were checked, the mean absolute error was 0.72 eV (21% of the mean size) in ωB97M-V, 0.85 (25%) in ωB97M(2) and 0.32 (9.4%) in CCSD(T). On the 3 that burn ligands, the mean absolute error was 1.68 eV (2.7% of the mean size) in ωB97M-V, 1.68 (2.7%) in ωB97M(2) and 0.32 (2.1%) in CCSD(T) (on the 1 that gave a value). No scored case had Rh or Ir.", "enthalpy_at_25_°C_eV": {"CCSD(T)": -6.6, "ωB97M-V": -6.25, "ωB97M(2)": -5.78}}}, "doses": [{"dose": "RuF5", "sum": "2/5 RuAl6(s) + RuF5(g) → 7/5 RuAl(s) + AlF(g) + 4 F*", "steps": [{"step": "RuF5(g) → RuF5*", "rev-vdW-DF2": [-5.42, 0.0, 1.9, 3.3, 3.7], "r²SCAN+rVV10": [-5.55, 0.0, 0.1, 2.0, 3.2], "optB88-vdW": [-5.67, 0.0, 1.5, 3.7], "RPBE": [-3.82, 0.0, 3.8, 3.7, 3.7]}, {"step": "1/4 RuAl6(s) → 1/4 RuAl2(s) + Al*", "times": "4/5", "reaction_energy_eV": {"rev-vdW-DF2": -0.84, "r²SCAN+rVV10": -0.84, "optB88-vdW": -0.87, "RPBE": -0.59}}, {"step": "RuAl2(s) → RuAl(s) + Al*", "times": "1/5", "reaction_energy_eV": {"rev-vdW-DF2": -0.08, "r²SCAN+rVV10": 0.01, "optB88-vdW": -0.12, "RPBE": 0.16}}, {"step": "RuF5* + Al* → RuF4* + AlF*", "rev-vdW-DF2": [-2.07, 0.0, 13.0, 13.1, 13.1], "r²SCAN+rVV10": [-2.1, 0.05, 12.6, 12.6, 12.7], "optB88-vdW": [-2.1, 0.0, 13.0, 13.1, 13.1], "RPBE": [-2.24, 0.0, 13.0, 13.1, 13.1], "bonds_at_the_saddle": "Ru–F 2.32 Å, F–Al 2.28 Å", "log10_prefactor": 13.1}, {"step": "RuF4* → RuF3* + F*", "rev-vdW-DF2": [-0.66, 0.47, 7.8, 8.7, 9.3], "r²SCAN+rVV10": [-0.59, 0.41, 8.4, 9.2, 9.7], "optB88-vdW": [-0.52, 0.52, 7.2, 8.2, 8.9], "RPBE": [-0.73, 0.46, 7.8, 8.7, 9.3], "bonds_at_the_saddle": "Ru–F 2.43 Å", "log10_prefactor": 12.8}, {"step": "RuF3* → RuF2* + F*", "note": "In DFT further bonds parted beyond its top.", "rev-vdW-DF2": [-0.23, 0.59, 7.8, 8.9, 9.6], "r²SCAN+rVV10": [-0.15, 0.65, 7.2, 8.4, 9.2], "optB88-vdW": [-0.28, 0.58, 7.9, 9.0, 9.7], "RPBE": [-0.05, 0.5, 8.8, 9.7, 10.4], "bonds_at_the_saddle": "Ru–F 2.80 Å", "log10_prefactor": 14.1}, {"step": "RuF2* → RuF* + F*", "rev-vdW-DF2": [-0.14, 0.64, 7.0, 8.2, 9.0], "r²SCAN+rVV10": [-0.02, 0.67, 6.7, 7.9, 8.8], "optB88-vdW": [-0.09, 0.62, 7.1, 8.3, 9.1], "RPBE": [-0.23, 0.59, 7.5, 8.6, 9.4], "bonds_at_the_saddle": "Ru–F 2.77 Å", "log10_prefactor": 13.8}, {"step": "RuF* → Ru* + F*", "rev-vdW-DF2": [0.22, 0.42, 8.0, 8.8, 9.3], "r²SCAN+rVV10": [0.26, 0.42, 8.0, 8.8, 9.3], "optB88-vdW": [0.17, 0.34, 8.8, 9.4, 9.9], "RPBE": [0.47, 0.55, 6.6, 7.6, 8.3], "bonds_at_the_saddle": "Ru–F 2.63 Å", "log10_prefactor": 12.4}, {"step": "AlF* → AlF(g)", "rev-vdW-DF2": [2.86, 2.86, -13.9, -8.8, -5.2], "r²SCAN+rVV10": [3.38, 3.38, -19.5, -13.4, -9.1], "optB88-vdW": [2.79, 2.79, -8.2, -4.7], "RPBE": [2.54, 2.54, -10.6, -6.0, -2.9], "log10_prefactor": 16.3}, {"step": "Ru* → Ru(s)", "reaction_energy_eV": {"rev-vdW-DF2": -1.53, "r²SCAN+rVV10": -1.58, "optB88-vdW": -1.46, "RPBE": -1.42}}, {"step": "Ru(s) + Al* → RuAl(s)", "reaction_energy_eV": {"rev-vdW-DF2": -0.38, "r²SCAN+rVV10": -0.54, "optB88-vdW": -0.37, "RPBE": -0.63}}, {"step": "2/9 RuAl6(s) → 1/9 Ru2Al3(s) + Al*", "times": "9/10", "reaction_energy_eV": {"rev-vdW-DF2": -0.76, "r²SCAN+rVV10": -0.75, "optB88-vdW": -0.79, "RPBE": -0.51}}, {"step": "Ru2Al3(s) → 2 RuAl(s) + Al*", "times": "1/10", "reaction_energy_eV": {"rev-vdW-DF2": -0.04, "r²SCAN+rVV10": 0.12, "optB88-vdW": -0.08, "RPBE": 0.21}}]}, {"dose": "AlH3(N(CH3)3)", "sum": "7/5 RuAl(s) + 11 AlH3(N(CH3)3)(g) + 4 F* → 7/5 RuAl6(s) + 4 AlF(g) + 11 N(CH3)3(g) + 33/2 H2(g)", "steps": [{"step": "AlH3(N(CH3)3)(g) → AlH3(N(CH3)3)*", "times": "11", "rev-vdW-DF2": [-3.71, 0.0, 4.9, 4.9, 4.9], "r²SCAN+rVV10": [-4.13, 0.0, 4.9, 4.9, 4.9], "optB88-vdW": [-3.58, 0.0, 4.9, 4.9, 4.9], "RPBE": [-2.74, 0.0, 4.9, 4.9, 4.9]}, {"step": "AlH3(N(CH3)3)* → AlH3* + N(CH3)3*", "times": "11", "rev-vdW-DF2": [0.11, 0.72, 6.9, 8.1, 9.0], "r²SCAN+rVV10": [0.08, 0.74, 6.6, 7.9, 8.8], "optB88-vdW": [0.15, 0.71, 6.9, 8.2, 9.0], "RPBE": [0.31, 0.67, 7.4, 8.5, 9.3], "bonds_at_the_saddle": "Al–N 3.63 Å", "log10_prefactor": 14.4}, {"step": "N(CH3)3* → N(CH3)3(g)", "times": "11", "rev-vdW-DF2": [1.11, 1.11, 6.0, 7.9, 9.1], "r²SCAN+rVV10": [1.25, 1.25, 4.5, 6.6, 8.1], "optB88-vdW": [1.16, 1.16, 5.5, 7.4, 8.7], "RPBE": [0.13, 0.13, 13.0, 13.1, 13.1], "log10_prefactor": 17.7}, {"step": "AlH3* → AlH2* + H*", "times": "11", "rev-vdW-DF2": [0.04, 0.04, 12.3, 12.4, 12.6], "r²SCAN+rVV10": [0.02, 0.04, 12.6, 12.7, 12.8], "optB88-vdW": [0.05, 0.05, 12.2, 12.4, 12.5], "RPBE": [0.07, 0.07, 12.0, 12.2, 12.3], "bonds_at_the_saddle": "Al–H 2.45 Å", "log10_prefactor": 12.8}, {"step": "AlH2* → AlH* + H*", "times": "11", "rev-vdW-DF2": [-0.13, 0.06, 12.9, 13.0, 13.0], "r²SCAN+rVV10": [-0.18, 0.06, 12.8, 12.9, 13.0], "optB88-vdW": [-0.05, 0.07, 12.8, 12.9, 12.9], "RPBE": [0.01, 0.07, 12.8, 12.9, 13.0], "bonds_at_the_saddle": "Al–H 2.51 Å", "log10_prefactor": 13.5}, {"step": "AlH* → Al* + H*", "times": "11", "rev-vdW-DF2": [-0.24, 0.02, 13.0, 13.1, 13.1], "r²SCAN+rVV10": [-0.27, 0.02, 13.0, 13.1, 13.1], "optB88-vdW": [-0.23, 0.03, 13.0, 13.1, 13.1], "RPBE": [-0.21, 0.02, 13.0, 13.1, 13.1], "bonds_at_the_saddle": "Al–H 2.25 Å"}, {"step": "1/5 RuAl(s) + Al* → 1/5 RuAl6(s)", "times": "7", "reaction_energy_eV": {"rev-vdW-DF2": 0.69, "r²SCAN+rVV10": 0.67, "optB88-vdW": 0.72, "RPBE": 0.44}}, {"step": "Al* + F* → AlF*", "times": "4", "rev-vdW-DF2": [-1.05, 0.04, 12.2, 12.3, 12.4], "r²SCAN+rVV10": [-1.16, 0.03, 12.4, 12.4, 12.5], "optB88-vdW": [-1.03, 0.03, 12.3, 12.4, 12.4], "RPBE": [-1.35, 0.0, 12.8, 12.8, 12.8], "bonds_at_the_saddle": "Al–F 2.66 Å", "log10_prefactor": 12.7}, {"step": "AlF* → AlF(g)", "times": "4", "values": "as above"}, {"step": "2 H* → H2*", "times": "33/2", "rev-vdW-DF2": [0.52, 0.54, 7.8, 8.9, 9.7], "r²SCAN+rVV10": [0.66, 0.67, 6.3, 7.7, 8.7], "optB88-vdW": [0.5, 0.53, 8.0, 9.1, 9.9], "RPBE": [0.49, 0.51, 8.1, 9.2, 10.0], "bonds_at_the_saddle": "H–H 1.18 Å", "log10_prefactor": 13.7}, {"step": "H2* → H2(g)", "times": "33/2", "rev-vdW-DF2": [0.78, 0.78, 6.4, 7.8, 8.7], "r²SCAN+rVV10": [0.94, 0.94, 4.7, 6.4, 7.5], "optB88-vdW": [0.69, 0.69, 7.4, 8.6, 9.4], "RPBE": [0.56, 0.56, 8.7, 9.7, 10.4], "log10_prefactor": 14.7}]}]}, "competing_reactions": {"fastest_steps_of_each_reactant_and_ligand": {"RuF5*": [{"step": "RuF5* + Al* → RuF4* + AlF*", "values": "as above"}, {"step": "RuF5* + AlH2* → RuF4* + AlH2F*", "rev-vdW-DF2": [-2.55, 0.0, 13.0, 13.1, 13.1], "r²SCAN+rVV10": [-2.66, 0.0, 13.0, 13.1, 13.1], "optB88-vdW": [-2.51, 0.0, 13.0, 13.1, 13.1], "RPBE": [-2.6, 0.0, 13.0, 13.1, 13.1], "bonds_at_the_saddle": "Ru–F 2.21 Å, F–Al 2.53 Å", "log10_prefactor": 13.1}, {"step": "RuF5* + AlH3* → AlH3F* + RuF4*", "rev-vdW-DF2": [-1.55, 0.0, 13.0, 13.1, 13.1], "r²SCAN+rVV10": [-1.49, 0.0, 13.0, 13.1, 13.1], "optB88-vdW": [-1.63, 0.0, 13.0, 13.1, 13.1], "RPBE": [-1.46, 0.0, 13.0, 13.1, 13.1], "bonds_at_the_saddle": "Ru–F 2.17 Å, F–Al 2.41 Å", "log10_prefactor": 13.1}, {"step": "RuF5* → RuF5(g)", "rev-vdW-DF2": [5.42, 5.42, -39.0, -29.1, -22.2], "r²SCAN+rVV10": [5.55, 5.55, -40.4, -30.3, -23.2], "optB88-vdW": [5.67, 5.67, -41.7, -31.3, -24.0], "RPBE": [3.82, 3.82, -22.0, -15.0, -10.2], "log10_prefactor": 18.6}], "AlH3(N(CH3)3)*": [{"step": "AlH3(N(CH3)3)* → AlH2(N(CH3)3)* + H*", "rev-vdW-DF2": [-0.33, 0.07, 12.9, 13.0, 13.0], "r²SCAN+rVV10": [-0.51, 0.07, 12.8, 12.9, 13.0], "optB88-vdW": [-0.22, 0.09, 12.7, 12.8, 12.9], "RPBE": [-0.31, 0.08, 12.8, 12.9, 13.0], "bonds_at_the_saddle": "Al–H 2.48 Å", "log10_prefactor": 13.6}, {"step": "AlH3(N(CH3)3)* → AlH3* + N(CH3)3*", "values": "as above"}, {"step": "AlH3(N(CH3)3)* → AlH3(N(CH3)3)(g)", "rev-vdW-DF2": [3.71, 3.71, -21.8, -15.1, -10.4], "r²SCAN+rVV10": [4.13, 4.13, -26.4, -18.8, -13.6], "optB88-vdW": [3.58, 3.58, -20.4, -13.9, -9.4], "RPBE": [2.74, 2.74, -11.5, -6.5], "log10_prefactor": 17.5}], "N(CH3)3*": [{"step": "N(CH3)3* → CH3N(CH2)CH3* + H*", "rev-vdW-DF2": [-0.24, 0.6, 7.7, 8.6, 9.2], "r²SCAN+rVV10": [-0.4, 0.58, 7.8, 8.7, 9.3], "optB88-vdW": [-0.07, 0.71, 6.5, 7.6, 8.3], "RPBE": [-0.03, 0.77, 5.9, 7.1, 7.9], "bonds_at_the_saddle": "C–H 1.50 Å", "log10_prefactor": 13.8}, {"step": "N(CH3)3* → N(CH3)3(g)", "values": "as above"}]}, "the_precursor_alone": {"gases_given_off_less_taken_up_per_nm2": {"RuF5(g)": -8.7, "RuF4(g)": 3.7, "AlF(g)": 2.6, "AlF3(g)": 0.56, "[RuF5]2(g)": -0.072}, "left_on_each_nm2": {"F*": 12, "AlF3*": 4.3}, "doubt": "On a real face they may stay, or react in another way.", "one_of_its_routes": "RuF5(g) → RuF4(g) + F*", "steps": [{"step": "RuF5(g) → RuF5*", "values": "as above"}, {"step": "RuF5* → RuF4* + F*, with no saddle by assumption", "note": "Many starts of RuF5* fell apart as they relaxed on the learned potential PET-MAD, so the simulation lets it split and rejoin with no saddle, beside any path that has one. DFT didn't test that.", "reaction_energy_eV": {"rev-vdW-DF2": -1.02, "r²SCAN+rVV10": -0.94, "optB88-vdW": -1.07, "RPBE": -0.89}}, {"step": "RuF4* → RuF4(g)", "rev-vdW-DF2": [5.24, 5.24, -36.2, -26.7, -20.0], "r²SCAN+rVV10": [5.11, 5.11, -34.9, -25.5, -19.0], "optB88-vdW": [5.46, 5.46, -38.6, -28.6, -21.7], "RPBE": [3.62, 3.62, -19.0, -12.4, -7.9], "log10_prefactor": 19.4}]}, "by_thermodynamics": {"RuF5": {"reaction": "10/3 RuAl(s) + [RuF5]2(g) → 10/3 AlF3(s) + 16/3 Ru(s)", "electronic energy, and free energy at 200, 300 and 400 °C with each gas at 1 bar, in eV": {"rev-vdW-DF2": [-24.64, -23.06, -22.75, -22.44], "r²SCAN+rVV10": [-25.3, -23.71, -23.4, -23.09], "optB88-vdW": [-25.5, -23.91, -23.61, -23.3], "RPBE": [-20.86, -19.27, -18.97, -18.65]}}, "AlH3(N(CH3)3)": {"reaction": "AlH3(N(CH3)3)(g) → AlN(s) + 3 CH4(g)", "electronic energy, and free energy at 200, 300 and 400 °C with each gas at 1 bar, in eV": {"rev-vdW-DF2": [-4.87, -5.97, -6.21, -6.44], "r²SCAN+rVV10": [-5.29, -6.39, -6.63, -6.86], "optB88-vdW": [-4.94, -6.04, -6.27, -6.5], "RPBE": [-4.98, -6.09, -6.32, -6.55]}}}}, "simulated_growth": {"about": "Simulated every 25 °C. Growth is the metal's atoms a nm² in the last cycle, and counts from 0.15. That deposit may then still be changing, by tenfold or more. What one reactant deposits otherwise is named at about that share, and etching is a net loss of the metal. Such rates assume an endless supply of gas. Self-limited growth needn't be saturated, since the cycle may clear the residues that stop a reactant by itself. A window is where growth is self-limited, the metal's share of the deposit is within 9 at.% of the film's, the precursor doesn't go on depositing with its residues, and no foreign solid is named. One is named only if it's favoured at the end of every dose (in unlimited growth, of the precursor's), among the elements and the incomplete set of compounds, nearly all binary, that were calculated. The face also has to hold over one atom a nm² of each of its foreign elements, even if only in whole ligands, so a solid may be favoured within a window too. Of several, the one that gains most for each of its atoms is named, though another may be more stable. Where the cycles swing, and no solid passes that test in all of them, one that passes it in over half of them is named. All four functionals put every checked deposition from a halide, a carbonyl or RuO4 too far uphill, by about half of its enthalpy's mean size, so a lack of growth, or etching, may be false even where they agree.", "doubt": "No calculated solid limits how fast AlHF2 can leave, so that volatility is assumed. That rate is an upper bound, and the pressure can be several powers of ten off, so any etching, onset or end of growth there is unsure. Such swings need the model's uniform layer, and may not be real.", "rev-vdW-DF2": {"outcomes": {"50 °C": "the cycles deposit an excess of the co-reactant's metal; the co-reactant by itself, from the clean face, goes on depositing its own metal", "75 to 275 °C": "no growth of RuAl, with solid AlF3 favoured; the co-reactant by itself, from the clean face, goes on depositing its own metal", "300 °C": "the cycles deposit an excess of the co-reactant's metal, with solid C favoured; a dose converts or removes nearly all of the main solid within reach, so the amounts may depend on that assumed depth; the co-reactant by itself, from the clean face, goes on depositing its own metal", "325 to 650 °C": "the cycles deposit an excess of the co-reactant's metal, off the film's composition, with solid C favoured; a dose converts or removes nearly all of the main solid within reach, so the amounts may depend on that assumed depth; the co-reactant by itself, from the clean face, goes on depositing its own metal"}, "°C": [100, 150, 250, 350], "Ru in a cycle": [0, 0, 0, 0, 0.075, 1.8, 2.1], "Al in a cycle": [0, 0, 0, -0.03, 830, 11000000, 11000000], "Ru from the precursor alone": [0, 0, 0, 0, 0, 0, 0], "atoms from AlH3(N(CH3)3) alone, in one dose after a long exposure of the clean face": [3400000, 9800000, 11000000, 12000000, 12000000, 11000000, 11000000], "where_the_film_loses_almost_only_Al,_which_can't_last": "250 °C", "where_the_layer_swings_from_cycle_to_cycle_so_that_the_last_ones'_mean_is_given": "300 to 325 °C", "at_275_°C_where_the_cycles_give_no_growth": {"left_on_each_nm2": {"F*": 12, "AlF3*": 4.9}}}, "r²SCAN+rVV10": {"°C": [100, 150, 250, 350], "Ru in a cycle": [0, 0, 0, 0, 0, 0, 0], "Al in a cycle": [0, 0, 0, 0, 0, -0.028], "Ru from the precursor alone": [0, 0, 0, 0, 0, 0, 0], "atoms from AlH3(N(CH3)3) alone, in one dose after a long exposure of the clean face": [2100000, 9100000, 11000000, 12000000, 12000000, 11000000, 11000000], "where_the_film_loses_almost_only_Al,_which_can't_last": "400 °C", "where_the_layer_swings_from_cycle_to_cycle_so_that_the_last_ones'_mean_is_given": "450 to 500 °C", "at_400_°C_where_the_cycles_give_no_growth": {"left_on_each_nm2": {"F*": 12, "AlF3*": 4.9}}}, "optB88-vdW": {"outcomes": {"50 °C": "the cycles deposit an excess of the co-reactant's metal; the co-reactant by itself, from the clean face, goes on depositing its own metal", "75 to 275 °C": "no growth of RuAl, with solid AlF3 favoured; the co-reactant by itself, from the clean face, goes on depositing its own metal", "300 to 325 °C": "the cycles deposit an excess of the co-reactant's metal, off the film's composition, with solid C favoured; a dose converts or removes nearly all of the main solid within reach, so the amounts may depend on that assumed depth; the co-reactant by itself, from the clean face, goes on depositing its own metal", "350 to 375 °C": "no growth of RuAl, with solid AlF3 favoured; the co-reactant by itself, from the clean face, goes on depositing its own metal", "400 to 650 °C": "the cycles deposit an excess of the co-reactant's metal, off the film's composition, with solid C favoured; a dose converts or removes nearly all of the main solid within reach, so the amounts may depend on that assumed depth; the co-reactant by itself, from the clean face, goes on depositing its own metal"}, "°C": [100, 150, 250, 350], "Ru in a cycle": [0, 0, 0, 0, 0.24, 0, 0.25], "Al in a cycle": [0, 0, 0, -0.048, 43000, 0, 490000], "Ru from the precursor alone": [0, 0, 0, 0, 0, 0, 0], "atoms from AlH3(N(CH3)3) alone, in one dose after a long exposure of the clean face": [4600000, 13000000, 13000000, 12000000, 12000000, 11000000, 11000000], "where_the_film_loses_almost_only_Al,_which_can't_last": "250 °C", "where_the_layer_swings_from_cycle_to_cycle_so_that_the_last_ones'_mean_is_given": "300 and 400 °C", "at_275_°C_where_the_cycles_give_no_growth": {"left_on_each_nm2": {"F*": 12, "AlF3*": 4.9}}}, "RPBE": {"outcomes": {"50 to 150 °C": "no growth of RuAl, with solid AlF3 favoured; the co-reactant by itself, from the clean face, goes on depositing its own metal", "175 °C": "the cycles deposit an excess of the co-reactant's metal, with solid AlF3 favoured; a dose converts or removes nearly all of the main solid within reach, so the amounts may depend on that assumed depth; the co-reactant by itself, from the clean face, goes on depositing its own metal", "200 °C": "the cycles deposit an excess of the co-reactant's metal, off the film's composition, with solid AlF3 favoured; a dose converts or removes nearly all of the main solid within reach, so the amounts may depend on that assumed depth; the co-reactant by itself, from the clean face, goes on depositing its own metal", "225 °C": "the cycles deposit an excess of the co-reactant's metal, off the film's composition; a dose converts or removes nearly all of the main solid within reach, so the amounts may depend on that assumed depth; the co-reactant by itself, from the clean face, goes on depositing its own metal", "250 to 650 °C": "the cycles deposit an excess of the co-reactant's metal, off the film's composition, with solid C favoured; a dose converts or removes nearly all of the main solid within reach, so the amounts may depend on that assumed depth; the co-reactant by itself, from the clean face, goes on depositing its own metal"}, "°C": [100, 150, 250, 350], "Ru in a cycle": [0, 0, 1.9, 13, 14, 14, 17], "Al in a cycle": [0, -0.34, 19000, 2000000, 11000000, 11000000, 11000000], "Ru from the precursor alone": [0, 0, 0, 0, 0, 0, 0], "atoms from AlH3(N(CH3)3) alone, in one dose after a long exposure of the clean face": [1500, 27000, 300000, 2300000, 12000000, 11000000, 11000000], "still_changing_in_the_last_cycle": "150 °C", "where_the_film_loses_almost_only_Al,_which_can't_last": "125 °C", "where_the_layer_swings_from_cycle_to_cycle_so_that_the_last_ones'_mean_is_given": "175 to 200 °C", "at_150_°C_where_the_cycles_give_no_growth": {"left_on_each_nm2": {"F*": 11, "AlF3*": 4.8}, "most_limiting_step": "None was found within a few cycles, but making AlF3* → AlF3(g) ten times faster both ways helps later. No other step was followed so long."}}, "rev-vdW-DF2, if every adsorbate crowds every other": {"50 °C": "no growth of RuAl, with solid AlF3 favoured; the co-reactant by itself, from the clean face, goes on depositing its own metal", "75 °C": "no growth of RuAl; the co-reactant by itself, from the clean face, goes on depositing its own metal", "100 to 250 °C": "no growth of RuAl, with solid AlF3 favoured; the co-reactant by itself, from the clean face, goes on depositing its own metal", "275 to 300 °C": "the cycles deposit an excess of the co-reactant's metal, off the film's composition, with solid AlF3 favoured; a dose converts or removes nearly all of the main solid within reach, so the amounts may depend on that assumed depth; the co-reactant by itself, from the clean face, goes on depositing its own metal", "325 to 350 °C": "the cycles deposit an excess of the co-reactant's metal, off the film's composition; the co-reactant by itself, from the clean face, goes on depositing its own metal", "375 to 450 °C": "the cycles deposit an excess of the co-reactant's metal, off the film's composition; a dose converts or removes nearly all of the main solid within reach, so the amounts may depend on that assumed depth; the co-reactant by itself, from the clean face, goes on depositing its own metal", "475 °C": "no growth of RuAl; the co-reactant by itself, from the clean face, goes on depositing its own metal", "500 °C": "no growth of RuAl, with solid AlF3 favoured; the co-reactant by itself, from the clean face, goes on depositing its own metal", "525 to 650 °C": "the cycles deposit an excess of the co-reactant's metal, off the film's composition; a dose converts or removes nearly all of the main solid within reach, so the amounts may depend on that assumed depth; the co-reactant by itself, from the clean face, goes on depositing its own metal"}, "rev-vdW-DF2, if a metal atom can join or leave the film with one halogen, as at a kink": {"50 °C": "the cycles deposit an excess of the co-reactant's metal; the co-reactant by itself, from the clean face, goes on depositing its own metal", "75 to 275 °C": "no growth of RuAl, with solid AlF3 favoured; the co-reactant by itself, from the clean face, goes on depositing its own metal", "300 °C": "the cycles deposit an excess of the co-reactant's metal, with solid C favoured; a dose converts or removes nearly all of the main solid within reach, so the amounts may depend on that assumed depth; the co-reactant by itself, from the clean face, goes on depositing its own metal", "325 to 650 °C": "the cycles deposit an excess of the co-reactant's metal, off the film's composition, with solid C favoured; a dose converts or removes nearly all of the main solid within reach, so the amounts may depend on that assumed depth; the co-reactant by itself, from the clean face, goes on depositing its own metal"}}, "one_simulated_cycle": {"about": "The mean of the last 48 of the 100 cycles, which swing, of rev-vdW-DF2's simulation at 325 °C, on each nm². Only the largest amounts are given.", "doses": [{"dose": "RuF5", "gases_given_off_less_taken_up": {"RuF4(g)": 6.0, "RuF5(g)": -5.0, "AlF(g)": 3.7, "[RuF5]2(g)": -1.1}, "left_after_its_purge": {"AlF*": 12, "Al*": 11, "F*": 7.9, "C2*": 2.3}, "change_in_solids": {"Al(s)": -7.2, "RuAl2(s)": -0.63, "Ru2Al3(s)": 0.59, "RuAl6(s)": 0.48, "Ru4Al13(s)": 0.064}}, {"dose": "AlH3(N(CH3)3)", "gases_given_off_less_taken_up": {"H2(g)": 4100000, "AlH3(N(CH3)3)(g)": -2700000, "N(CH3)3(g)": 2700000, "HCN(g)": 14, "C2H4(g)": 12, "AlF(g)": 5.4, "CH4(g)": 4.5}, "left_after_its_purge": {"Al*": 13, "AlF*": 11, "C*": 3.2, "C2*": 0.67, "F*": 0.42}, "change_in_solids": {"Al(s)": 2700000, "RuAl6(s)": 2.9, "RuAl(s)": -2.5, "RuAl2(s)": 0.64, "Ru2Al3(s)": -0.59}}]}, "simulated_window_up_to_400_°C": {"rev-vdW-DF2": "none", "r²SCAN+rVV10": "none", "optB88-vdW": "none", "RPBE": "none", "agreement": "No functional has one.", "rev-vdW-DF2, if every adsorbate crowds every other": "none", "rev-vdW-DF2, if a metal atom can join or leave the film with one halogen, as at a kink": "none"}}